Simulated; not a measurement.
{"formula": "K2SiP2", "space_group": "Ibam", "property": "phonon spectrum", "method": {"name": "harmonic phonons by finite displacements in r²SCAN+rVV10", "program": "The DFT code for the forces and phonopy 4.13 for the interpolation, with our own scripts for the force constants and sums", "known_error": "In our tests of r²SCAN on insulators without moments, the highest optical frequency at Γ, without any longitudinal shift, was typically 1.3% from the measured one (91 crystals) and the entropy at 298 K 1.2% (62), with nine in ten within about 6 and 4%, but one soft polar mode was 30% too low."}, "notes": ["The force constants are from frozen waves at 5 distinct wavevectors, on a superlattice that is at least 12 Å across.", "The LO–TO splitting is from Born charges and ε∞ found by perturbation theory with r²SCAN.", "The optical frequencies at Γ are without the shift of the longitudinal modes.", "The sums over the modes are given whether or not the crystal survives to each temperature, and leave out anharmonicity and thermal expansion.", "An instability between the calculated wavevectors could be missed, as could a weak one to a uniform strain.", "The Debye temperature is that of a Debye spectrum with the same mean frequency, and can lie far from the usual one, which rests on the sound waves.", "The dispersion's lines are in the reciprocal axes of the conventional cell, and run from Γ up to the wave that doubles the primitive cell. A point with * is interpolated, which is least sure for the lowest branches, and can make a real mode imaginary. At ζ = 0 the longitudinal modes have their shift for that direction.", "Wavevectors q are in the reciprocal axes of the conventional cell. After ≡ comes the shortest equivalent one.", "The remaining notes are on the crystal's structure and ground state.", "The gap in r²SCAN+rVV10 is typically 20 to 30% too narrow, by our tests."], "values": {"has_imaginary_modes": false, "highest_frequency_cm-1": 496, "optical_frequencies_at_gamma_cm-1": [89, 94, 101, 103, 108, 110, 111, 111, 120, 135, 135, 152, 164, 164, 177, 203, 206, 207, 298, 330, 373, 388, 392, 415, 467, 484, 489], "highest_longitudinal_frequency_at_gamma_cm-1": 496, "frequencies_at_zone_boundary_cm-1": {"q = (0, 0, 1) ≡ (0, 1, 0)": [26, 40, 50, 78, 84, 91, 106, 114, 116, 118, 118, 123, 145, 147, 156, 157, 164, 171, 200, 201, 206, 298, 332, 374, 387, 391, 416, 470, 493, 496], "q = (1/2, 1/2, 0)": [54, 62, 71, 82, 85, 90, 92, 93, 115, 117, 117, 126, 129, 151, 154, 162, 163, 177, 201, 203, 211, 298, 330, 374, 388, 391, 416, 474, 486, 494], "q = (0, 1/2, 1/2)": [65, 65, 83, 83, 88, 88, 99, 99, 114, 114, 132, 132, 147, 147, 157, 157, 165, 165, 203, 203, 229, 229, 362, 362, 394, 394, 474, 474, 488, 488], "q = (1/2, 0, 1/2)": [75, 75, 87, 87, 90, 90, 101, 101, 111, 111, 126, 126, 142, 142, 153, 153, 170, 170, 206, 206, 229, 229, 361, 361, 395, 395, 473, 473, 484, 484]}, "dispersion_cm-1": {"(ζ, 0, 0)": {"ζ = 0": [0, 0, 0, 89, 97, 101, 103, 108, 110, 111, 111, 120, 135, 135, 164, 164, 177, 185, 205, 206, 207, 298, 330, 373, 388, 392, 415, 477, 484, 489], "ζ = 1/2*": [53, 56, 81, 83, 84, 85, 91, 98, 106, 117, 120, 129, 132, 141, 158, 163, 166, 177, 201, 203, 211, 298, 330, 374, 388, 391, 416, 475, 484, 494], "ζ = 1": [26, 40, 50, 78, 84, 91, 106, 114, 116, 118, 118, 123, 145, 147, 156, 157, 164, 171, 200, 201, 206, 298, 332, 374, 387, 391, 416, 470, 493, 496]}, "(0, ζ, 0)": {"ζ = 0": [0, 0, 0, 89, 94, 101, 103, 110, 111, 111, 112, 120, 135, 135, 152, 164, 170, 196, 203, 206, 207, 298, 330, 373, 388, 392, 415, 467, 489, 496], "ζ = 1/2*": [18, 28, 65, 67, 83, 96, 99, 108, 115, 120, 122, 123, 131, 142, 157, 158, 168, 186, 201, 203, 207, 298, 331, 373, 388, 391, 415, 468, 491, 496], "ζ = 1": [26, 40, 50, 78, 84, 91, 106, 114, 116, 118, 118, 123, 145, 147, 156, 157, 164, 171, 200, 201, 206, 298, 332, 374, 387, 391, 416, 470, 493, 496]}, "(0, 0, ζ)": {"ζ = 0": [0, 0, 0, 89, 94, 101, 103, 108, 110, 111, 120, 129, 135, 135, 152, 164, 164, 177, 203, 206, 207, 298, 330, 373, 388, 392, 467, 484, 489, 494], "ζ = 1/2*": [51, 64, 81, 86, 86, 94, 101, 106, 109, 121, 131, 133, 140, 143, 157, 159, 166, 167, 200, 206, 227, 230, 362, 362, 394, 395, 476, 478, 480, 491], "ζ = 1": [26, 40, 50, 78, 84, 91, 106, 114, 116, 118, 118, 123, 145, 147, 156, 157, 164, 171, 200, 201, 206, 298, 332, 374, 387, 391, 416, 470, 493, 496]}}, "density_of_states": {"bin_width_cm-1": 25, "percent_of_modes": [0, 2, 6, 16, 12, 11, 14, 3, 4, 3, 1, 1, 0, 2, 4, 7, 1, 1, 3, 9]}, "mean_frequency_cm-1": 212, "mean_frequency_by_element_cm-1": {"K": 112, "Si": 345, "P": 245}, "debye_temperature_of_the_mean_frequency_K": 406, "widest_gap_cm-1": 31, "branch_groups": [{"branches": 22, "range_cm-1": [0, 299], "kinetic_energy_percent": {"K": 54, "P": 35, "Si": 10}}, {"branches": 2, "range_cm-1": [330, 374], "kinetic_energy_percent": {"P": 98}}, {"branches": 2, "range_cm-1": [387, 396], "kinetic_energy_percent": {"Si": 59, "P": 41}}, {"branches": 4, "range_cm-1": [415, 496], "kinetic_energy_percent": {"Si": 64, "P": 36}}], "zero_point_energy_meV_per_atom": 39.4, "vibrational_free_energy_meV_per_atom": {"50 K": 39, "100 K": 35, "200 K": 17, "298 K": -10, "600 K": -136, "1000 K": -361}, "vibrational_entropy_J_per_K_mol_atoms": {"50 K": 3.5, "100 K": 10.8, "200 K": 22.7, "298 K": 31.2, "600 K": 47.6, "1000 K": 60.1}, "isochoric_heat_capacity_J_per_K_mol_atoms": {"50 K": 7.1, "100 K": 14.0, "200 K": 20.0, "298 K": 22.3, "600 K": 24.2, "1000 K": 24.7}, "isochoric_specific_heat_at_298_K_J_per_g_K": 0.663, "mean_on_site_force_constant_N_per_m": {"K": 32, "Si": 231, "P": 141}, "rms_displacement_along_one_axis_at_298_K_Å": {"K": 0.148, "Si": 0.103, "P": 0.12}, "rms_displacement_along_one_axis_at_0_K_Å": {"K": 0.066, "Si": 0.051, "P": 0.057}, "rms_displacement_by_axis_at_298_K_Å": {"K": {"a": 0.145, "b": 0.145, "c": 0.153}, "Si": {"a": 0.106, "b": 0.108, "c": 0.094}, "P": {"a": 0.131, "b": 0.123, "c": 0.104}}}, "structure": {"cell": {"a": 6.805, "b": 12.898, "c": 6.071}, "sites": [["K", "8j", 0.1603, 0.3536, 0], ["Si", "4a", 0, 0, 0.25], ["P", "8j", 0.1666, 0.0968, 0]], "relaxed_in": "r²SCAN+rVV10", "starting_structure": "a calculated one from the Materials Project"}, "ground_state": {"method": "r²SCAN+rVV10", "program": "dft", "energy_above_hull_meV_per_atom": 0, "magnetic_order": "none"}, "notes_on_the_results": {"notes": ["The zone's boundary is listed only where a wave doubles the cell. The softest mode there has 42% of its kinetic energy on K, 40% on P and 18% on Si, and moves the atoms mostly along c."]}, "run_times": {"this_property": ["r²SCAN+rVV10 single point (10 atoms, 128 k-points): 12 s on 4 vCPUs (AMD EPYC).", "r²SCAN+rVV10 single point, 41 runs: from 9 s (10 atoms, 128 k-points) to 22 s (20 atoms, 64 k-points) on 16 vCPUs (AMD EPYC), summing to 11 min.", "r²SCAN DFPT permittivity and Born charges with their ground state (10 atoms, 72 k-points, further k-points of its own for the field's response): 10 s on 16 vCPUs (AMD EPYC).", "phonopy, phonon spectrum and thermal properties from given force constants (10 atoms): 4 s on 4 vCPUs (AMD EPYC).", "phonopy, phonon density of states from given force constants (10 atoms): 3 s on 4 vCPUs (AMD EPYC).", "phonopy, phonon dispersion from given force constants (10 atoms): 2 s on 4 vCPUs (AMD EPYC).", "Together these used 3.0 vCPU-hours."]}}